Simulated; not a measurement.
{"formula": "Sc2ZrSe", "space_group": "Cmcm", "property": "Bader charges", "method": {"name": "r²SCAN, with Bader's analysis of the density", "program": "our DFT code", "known_error": "In our tests on over 100 crystals, our DFT code's and VASP's mean charges of an element differed by 0.01 e in the median, and by about 0.3 e at most, in perchlorates, where our DFT code's match a calculation with all the electrons."}, "notes": ["A Bader charge is not an oxidation state: in a salt it's usually smaller, and in an alloy it also counts how the atoms share the space.", "Our own script averages the atoms' charges, and gives any maximum of the density on a bond between two like atoms of a non-metal or metalloid to those atoms.", "Electrons between the atoms, as in an electride, count as an atom's unless the density has a maximum there."], "values": {"mean_charges_e": {"Sc": 1.11, "Zr": -0.52, "Se": -1.71}, "mean_basin_volumes_Å3": {"Sc": 13.9, "Zr": 29.5, "Se": 25.8}}, "structure": {"cell": {"a": 3.575, "b": 10.675, "c": 8.702}, "sites": [["Sc", "8f", 0, 0.1359, 0.0395], ["Zr", "4c", 0, 0.4382, 0.25], ["Se", "4c", 0, 0.7312, 0.25]], "relaxed_in": "r²SCAN", "starting_structure": "a calculated one from the Alexandria database"}, "ground_state": {"method": "r²SCAN", "program": "our DFT code", "energy_above_hull_meV_per_atom": 67, "magnetic_order": "none"}, "run_times": {"this_property": ["Our DFT code, r²SCAN single point with Bader charges (8 atoms, 576 k-points): 35 s on 4 vCPUs (AMD EPYC)."]}}